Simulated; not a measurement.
{"formula": "Ca4Ti3O10", "space_group": "Pbca", "property": "refractive index and optical absorption", "method": {"name": "r²SCAN by independent particles, moved to HSE06's gap, without excitons, local fields, phonons or spin–orbit coupling", "program": "dft", "known_error": "In our tests on 54 crystals with direct gaps over 1.2 eV, it missed the refractive index measured below the gap by 3% on average, while Abbe numbers were about a quarter too high, and absorption near the edge was often only half the measured."}, "notes": ["The onsets share the error of HSE06's gap. In our tests on 35 oxides of early transition metals to which it gave over 4 eV, HSE06's gap was always wider than the measured one, mostly an edge of absorption, by 1.0 eV on average.", "The remaining notes are on the crystal's structure and ground state.", "The gap in r²SCAN is typically 20 to 30% too narrow, by our tests."], "values": {"refractive_index_at_long_wavelengths": 2.14, "electronic_permittivity": 4.6, "refractive_index_at_589_nm": 2.22, "refractive_index_at_589_nm_by_polarisation": {"along a": 2.21, "along b": 2.21, "along c": 2.23}, "birefringence_at_long_wavelengths": 0.024, "birefringence_at_589_nm": 0.025, "abbe_number": 21, "onset_of_direct_absorption_at_1_per_μm_eV": 4.14, "onset_above_band_gap_eV": 0.11, "onset_of_direct_absorption_at_10_per_μm_eV": 4.45, "direct_absorption_at_589_nm_per_μm": 0, "efficiency_of_an_ideal_solar_cell_0.5_μm_thick_by_direct_absorption_percent": 0.0}, "structure": {"cell": {"a": 5.392, "b": 5.453, "c": 27.007}, "sites": [["Ca", "8c", 0.0056, 0.0391, 0.4304], ["Ca", "8c", 0.0073, 0.5408, 0.7949], ["Ti", "4a", 0, 0, 0], ["Ti", "8c", 0.0005, 0.0082, 0.8578], ["O", "8c", 0.0644, 0.5193, 0.2877], ["O", "8c", 0.0736, 0.5175, 0.5704], ["O", "8c", 0.2104, 0.7125, 0.1512], ["O", "8c", 0.2107, 0.7081, 0.8692], ["O", "8c", 0.2093, 0.7095, 0.9891]], "relaxed_in": "r²SCAN", "starting_structure": "a calculated one from the Materials Project"}, "ground_state": {"method": "r²SCAN", "program": "dft", "energy_above_hull_meV_per_atom": 7, "magnetic_order": "none"}, "notes_on_the_results": {"notes": ["Every transition is moved up by 1.13 eV, which makes the least direct gap 4.04 eV, as in HSE06. That is also its band gap, to within 0.02 eV.", "The transition across r²SCAN's least direct gap, at Γ, is weak: its Kane energy 2|p|²/m is 0.10 eV, as a mean over polarisations (0.00 along a, 0.28 along b and 0.03 along c). Several states lie at each end, and the Kane energy is summed over those at one end. The first transition at that point whose mean Kane energy is 1 eV or more lies 0.13 eV higher.", "Some polarisation reaches 1 per μm at 4.11 eV, and at 4.33 eV all of them do, a spread of 0.21 eV. By axis, it is first reached at 4.15 eV along a, 4.11 eV along b and 4.33 eV along c.", "Up to 11 eV, the mean ε₂, smoothed, has peaks of 7.4 at 5.9 eV, 4.0 at 7.2 eV and 5.4 at 9.6 eV."]}, "run_times": {"this_property": ["HSE06 single point with band energies (68 atoms, 12 k-points, bands at 2 k-points): 69 s on 32 vCPUs (AMD EPYC).", "r²SCAN single point with independent-particle optics, 2 runs (68 atoms, 24 k-points): 44 s (1 k-point for the optics, 240 empty bands) and 29 min (320 empty bands) on 16 vCPUs (AMD EPYC).", "Together these used 8.6 vCPU-hours."]}}